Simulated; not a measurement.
{"formula": "SrZn4Si3", "space_group": "P4/mmm", "property": "orbital make-up of the electronic states", "method": {"name": "r²SCAN, with Löwdin's projections of the states", "program": "our DFT code", "known_error": "In our tests on 61 crystals, our DFT code and VASP agreed within 0.05 eV on a centre and 1 point on a share nine times in ten, but another choice of orbitals often changes a share by 10 to 60% of itself, and typically moves a centre by 0.1 eV, or by 0.3 for an early metal's d and 0.7 for a metal's p."}, "notes": ["Our DFT code projects the states on free atoms' orbitals, made orthogonal by Löwdin's method, and our own script averages over energy, so counts and shares are approximate.", "A shell's centre is the mean energy of the middle 80% of its filled states, over all its element's atoms, and its marks are the means around their 10% and 90% points. Its count includes its share of the bonds, so a formally empty shell has one too.", "In our tests against measurement (in arXiv:1505.05245 and arXiv:2007.11150), r²SCAN put the d states of Zn and Cd 1.6 to 3.2 eV too high.", "Energies are from the Fermi level, and states are counted down to −17 eV. A shell may have gaps between its marks, so its centre is a mean and needn't be a level. Weight in a distant band can pull a mark far out, and the centre too.", "Densities of states are of both spins, and are converged to about 5%, except beside narrow peaks and in dips. Those at the Fermi level are averaged over about 0.1 eV, so beside a steep edge they take in its tail.", "The rest of the states lies in shells that aren't named, such as most elements' outer s, or in no orbital, as between the atoms. Most metals' empty p shells aren't projected on, so their neighbours' counts and shares take in part of that weight.", "The empty d shell of Sr is projected on for the shares, and not for the counts.", "The d shell of Sr is wide enough to take in part of the neighbours' states, so its weight at the Fermi level can be too high."], "values": {"filled_shells": {"Zn 3d": {"electrons_per_atom": 10.0, "centre_eV": -7.87, "lower_mark_eV": -8.3, "upper_mark_eV": -7.4}, "Si 3p": {"electrons_per_atom": 3.9, "centre_eV": -3.39, "lower_mark_eV": -7.3, "upper_mark_eV": -0.9}}, "states_at_the_fermi_level_per_eV_per_atom": 0.24, "mean_states_per_eV_per_atom_in_ranges_from_the_fermi_level": {"−1.5 to 0 eV": 0.25, "−0.3 to 0 eV": 0.26, "0 to 0.3 eV": 0.12, "0 to 1.5 eV": 0.23}, "shares_at_the_fermi_level_percent": {"Si 3p": 58, "Sr 4d": 8, "Zn 3d": 3, "the rest": 31}, "states_at_the_fermi_level_per_eV_per_atom_of_its_element": {"Sr 4d": 0.15, "Zn 3d": 0.014, "Si 3p": 0.37}}, "structure": {"cell": {"a": 4.333, "c": 7.701}, "sites": [["Sr", "1a", 0, 0, 0], ["Zn", "4i", 0, 0.5, 0.3231], ["Si", "1b", 0, 0, 0.5], ["Si", "2h", 0.5, 0.5, 0.1549]], "relaxed_in": "r²SCAN", "starting_structure": "a calculated one from the Alexandria database"}, "ground_state": {"method": "r²SCAN", "program": "our DFT code", "energy_above_hull_meV_per_atom": 61, "magnetic_order": "none"}, "notes_on_the_results": {"notes": ["Within 1.5 eV of the Fermi level the density of states, per eV and atom and averaged over about 0.1 eV, is highest (0.53) at the upper end of that range. Within 1.5 eV of the Fermi level it is lowest (0.10) at +0.15 eV."]}, "run_times": {"this_property": ["Our DFT code, r²SCAN single point with density of states, 2 runs (8 atoms, 320 k-points, 2,025-point k-mesh for the density of states): 9 to 10 s each on 16 vCPUs (AMD EPYC).", "Of these, the runs added for the analysis of the shells (methods run: r²SCAN) used 2.7 vCPU-minutes.", "Of these, the runs added for the analysis of the Fermi level (methods run: r²SCAN) used 2.4 vCPU-minutes.", "A calculation may also rest on runs that weren't added for it."]}}